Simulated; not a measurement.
{"formula": "BaAu2(SO4)4", "space_group": "C2/m", "property": "electric field gradients and quadrupole couplings", "method": {"name": "r²SCAN", "program": "dft", "known_error": "These runs use's own PAW data, which differ from the ground state's."}, "notes": ["The gradients are for atoms at rest. Vzz is the tensor's principal value of largest size. A coupling is the size of eQVzz/h, for the isotope's tabulated quadrupole moment Q (Stone, IAEA, INDC(NDS)-0833, 2021). A site's number counts its element's sites in the structure's order.", "Spin–orbit coupling is left out, which can move the gradients at and beside Au. In our tests it moved some heavy elements' by next to nothing, and Bi's in Bi₂Se₃ by over half.", "The remaining notes are on the crystal's structure and ground state.", "In our tests on compounds of Rh, Ir, Pd, Pt or Au with oxygen or a halogen, the gap in r²SCAN was typically 30 to 50% narrower than HSE06's, which may itself be too wide."], "caution": "Some of these results are doubtful; see the notes after them.", "values": {"sites": {"Ba": {"Vzz_1e21_V_per_m2": -3.0, "asymmetry": 0.22, "isotope": "137Ba", "quadrupole_coupling_size_MHz": 17.1, "highest_NQR_line_MHz": 8.63}, "Au1": {"Vzz_1e21_V_per_m2": 9.43, "asymmetry": 0.04, "Vzz_axis": "at 89° to its shortest bond (to O)", "isotope": "197Au", "quadrupole_coupling_size_MHz": 125, "highest_NQR_line_MHz": 62.4}, "Au2": {"Vzz_1e21_V_per_m2": 8.44, "asymmetry": 0.02, "Vzz_axis": "at 88° to its shortest bond (to O)", "isotope": "197Au", "quadrupole_coupling_size_MHz": 112, "highest_NQR_line_MHz": 55.8}, "S": {"Vzz_1e21_V_per_m2": -4.7, "asymmetry": 0.78, "isotope": "33S", "quadrupole_coupling_size_MHz": 7.88, "highest_NQR_line_MHz": 4.32}, "O1": {"Vzz_1e21_V_per_m2": 15.0, "asymmetry": 0.89, "isotope": "17O", "quadrupole_coupling_size_MHz": 9.26, "highest_NQR_line_MHz": 2.49}, "O2": {"Vzz_1e21_V_per_m2": 12.3, "asymmetry": 0.07, "isotope": "17O", "quadrupole_coupling_size_MHz": 7.59, "highest_NQR_line_MHz": 2.27}, "O3": {"Vzz_1e21_V_per_m2": 15.0, "asymmetry": 0.93, "isotope": "17O", "quadrupole_coupling_size_MHz": 9.27, "highest_NQR_line_MHz": 2.48}, "O4": {"Vzz_1e21_V_per_m2": 12.2, "asymmetry": 0.11, "isotope": "17O", "quadrupole_coupling_size_MHz": 7.56, "highest_NQR_line_MHz": 2.26}}}, "structure": {"cell": {"a": 9.745, "b": 9.14, "c": 9.215, "beta": 112.25}, "sites": [["Ba", "2a", 0, 0, 0], ["Au", "2c", 0, 0, 0.5], ["Au", "2d", 0, 0.5, 0.5], ["S", "8j", 0.1577, 0.2494, 0.7264], ["O", "8j", 0.0206, 0.3483, 0.6632], ["O", "8j", 0.1366, 0.1638, 0.8474], ["O", "8j", 0.1582, 0.1514, 0.5912], ["O", "8j", 0.2079, 0.1661, 0.2298]], "relaxed_in": "r²SCAN", "starting_structure": "a calculated one from the Materials Project"}, "ground_state": {"method": "r²SCAN", "program": "dft", "energy_above_hull_meV_per_atom": 0, "magnetic_order": "none"}, "notes_on_the_results": {"notes": ["By Löwdin's projections in the DFT code, Au1's d orbitals hold 9.00 electrons, and dxy + dx²−y² − (dxz + dyz)/2 − dz² is −0.73, with z along the axis of Vzz; Au2's d orbitals hold 8.99 electrons, and dxy + dx²−y² − (dxz + dyz)/2 − dz² is −0.73, with z along the axis of Vzz. These counts move charge from anions to cations, so they compare only between sites with like neighbours, and to about 0.03 electron. A positive imbalance makes Vzz more positive, but uneven p orbitals, which aren't counted, often outweigh it.", "The gradient at Au1 and Au2 is less sure than the known error says. Those of linear gold(I) were 11 to 38% too small, and those of square-planar gold(III) up to 1.9 mm/s off, most of all where the measured one is near zero.", "Where the asymmetry is near 1, Vzz's sign and axis say little."]}, "run_times": {"this_property": ["r²SCAN single point with electric field gradients (23 atoms, 96 k-points): 22 s on 4 vCPUs (Intel Xeon).", "r²SCAN single point (23 atoms, 96 k-points): 17 s on 16 vCPUs (Intel Xeon).", "Together these used 6.0 vCPU-minutes."]}}